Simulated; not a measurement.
{"material": "amorphous Be₀.₉Ti₀.₁O₁.₁ on Ge", "family": "amorphous insulators on silicon, germanium and other cubic channels", "design": {"channel": "Ge", "host": "Be", "guest": "Ti", "share": 0.1, "nitrogen": 0}, "what": "one periodic stack of amorphous Be₀.₉Ti₀.₁O₁.₁ and Ge(001), with two interfaces", "formula": "Be75Ti8Ge88O107", "method": "A stack is periodic, with two abrupt interfaces on Ge(001), and has no native oxide, interlayer, hydrogen or fixed charge. The insulator has just enough extra anions to take the electrons of the faces' cut bonds. The insulator was melted and quenched between the faces by the learned potential PET-MAD, with every mass set to 25 u, under restraints that keep the channel whole, its back bonds free of anions, the anions apart and the film unpolarised. Then r²SCAN relaxed it for up to about eight steps at one k-point, with the channel's inner planes held, and lined up the two sides by the potentials at their atoms. The insulator's edges are medians over 6 cells of the glass alone, which PET-MAD quenched and r²SCAN relaxed. They are from PBE0 with 1/ε∞ of exact exchange, in one snapshot of PET-MAD's zero-point and 300 K vibrations. The channel's edges are HSE06's at r²SCAN's lattice, with the valence edge raised as spin–orbit coupling raises r²SCAN's. The code is our DFT code, but for the channel's lattice and spin–orbit shift and the glass's ε∞, which are VASP's.", "check_against_measurements": {"summary": "This method failed its check, against internal photoemission from one group on 12 channels and photoemission from seven groups on silicon. Between channels, a change in the insulator's conduction edge over the channel's valence edge was 0.68 eV off (root mean square), where 0.5 was allowed and predicting no change gives 0.70. A change of insulator was 0.69 eV off for electrons, against 0.64, and 0.87 for holes, against 0.92. Without silica, both were about twice as far off as predicting no change. Against internal photoemission, the conduction edges of insulators other than silica lay 0.5 eV too low on silicon, on average, and 0.5 eV too high on germanium. Barriers for holes were 0.7 eV too high on average, and Al₂O₃'s and HfO₂'s on silicon 0.9 to 2.3 eV too high. Nine of the alloy channels weren't compared, SiGe among them. The channel's gap, which the barrier for electrons subtracts, is unchecked, as are the density, the permittivity and the bonds.", "properties": {}}, "caveats": ["The potential feels no long-range field, and it sets where the ions near the interface end up, and so the interface's dipole. Melting eight pairs again in r²SCAN moved their mean barriers by up to 0.7 eV, and the standard errors leave that out.", "A stack has a gap if r²SCAN gives it over 0.3 eV at its one k-point. The others are averaged in, and the mean is unsound if they are the majority.", "By our own rule, a cell is partly crystallised if its cations' strongest Bragg peak is over half a perfect crystal's. Glassy ones have 0.15 to 0.4 of it, and some lie between.", "The hybrid's gaps of these glasses can miss those of real films by about 2 eV either way. Silica's is 9.9 eV against a measured 8.9 (Afanas'ev and Stesmans, 2000)."], "this_stack": {"electron_barrier_ev": 2.669, "hole_barrier_ev": 3.394, "r2scan_gap_at_one_k_point_ev": 0.713}, "mean_of_all_stacks": {"electron_barrier_ev": 2.776, "hole_barrier_ev": 3.285, "percent_with_a_gap": 80.0}, "partly_crystallised": false, "strongest_bragg_peak_of_the_cations": 0.135, "mean_atom_of_the_channel_faces": {"bonds_to_insulator_anions": 2.0, "bonds_to_insulator_cations": 0.0, "bonds_along_the_face": 0.0, "share_with_under_four_bonds": 0.0}, "largest_force_left_ev_angstrom": 0.046, "quench_ps": 15.3, "structure_from_learned_potential": {"lattice_angstrom": [[11.361, 0.0, 0.0], [0.0, 11.361, 0.0], [0.0, 0.0, 30.606]], "sites_fractional": [["Ge", 0.9865, 0.9684, 0.4585], ["Ge", 0.2537, 0.255, 0.4574], ["Ge", 0.9751, 0.4602, 0.4682], ["Ge", 0.2532, 0.7482, 0.4576], ["Ge", 0.4586, 0.96, 0.4673], ["Ge", 0.7685, 0.2387, 0.4603], ["Ge", 0.4801, 0.452, 0.4671], ["Ge", 0.7671, 0.7523, 0.4832], ["Ge", 0.1182, 0.3733, 0.4157], ["Ge", 0.3755, 0.1142, 0.4175], ["Ge", 0.1266, 0.865, 0.4121], ["Ge", 0.3827, 0.6111, 0.4202], ["Ge", 0.6231, 0.3568, 0.4186], ["Ge", 0.8788, 0.1099, 0.4132], ["Ge", 0.6222, 0.8599, 0.4272], ["Ge", 0.8681, 0.6166, 0.4265], ["Ge", 0.998, 0.246, 0.3701], ["Ge", 0.2472, 0.9998, 0.3701], ["Ge", 0.9909, 0.7392, 0.3728], ["Ge", 0.2483, 0.4995, 0.3722], ["Ge", 0.4965, 0.2412, 0.371], ["Ge", 0.7396, 0.9887, 0.3735], ["Ge", 0.5026, 0.7438, 0.3744], ["Ge", 0.7454, 0.4976, 0.375], ["Ge", 0.125, 0.125, 0.3248], ["Ge", 0.375, 0.375, 0.3248], ["Ge", 0.125, 0.625, 0.3248], ["Ge", 0.375, 0.875, 0.3248], ["Ge", 0.625, 0.125, 0.3248], ["Ge", 0.875, 0.375, 0.3248], ["Ge", 0.625, 0.625, 0.3248], ["Ge", 0.875, 0.875, 0.3248], ["Ge", 0.0, 0.0, 0.2784], ["Ge", 0.25, 0.25, 0.2784], ["Ge", 0.0, 0.5, 0.2784], ["Ge", 0.25, 0.75, 0.2784], ["Ge", 0.5, 0.0, 0.2784], ["Ge", 0.75, 0.25, 0.2784], ["Ge", 0.5, 0.5, 0.2784], ["Ge", 0.75, 0.75, 0.2784], ["Ge", 0.125, 0.375, 0.232], ["Ge", 0.375, 0.125, 0.232], ["Ge", 0.125, 0.875, 0.232], ["Ge", 0.375, 0.625, 0.232], ["Ge", 0.625, 0.375, 0.232], ["Ge", 0.875, 0.125, 0.232], ["Ge", 0.625, 0.875, 0.232], ["Ge", 0.875, 0.625, 0.232], ["Ge", 0.0, 0.25, 0.1856], ["Ge", 0.25, 0.0, 0.1856], ["Ge", 0.0, 0.75, 0.1856], ["Ge", 0.25, 0.5, 0.1856], ["Ge", 0.5, 0.25, 0.1856], ["Ge", 0.75, 0.0, 0.1856], ["Ge", 0.5, 0.75, 0.1856], ["Ge", 0.75, 0.5, 0.1856], ["Ge", 0.125, 0.125, 0.1392], ["Ge", 0.375, 0.375, 0.1392], ["Ge", 0.125, 0.625, 0.1392], ["Ge", 0.375, 0.875, 0.1392], ["Ge", 0.625, 0.125, 0.1392], ["Ge", 0.875, 0.375, 0.1392], ["Ge", 0.625, 0.625, 0.1392], ["Ge", 0.875, 0.875, 0.1392], ["Ge", 0.0028, 0.9968, 0.0941], ["Ge", 0.255, 0.2532, 0.0912], ["Ge", 0.0001, 0.5039, 0.0905], ["Ge", 0.2532, 0.7483, 0.0894], ["Ge", 0.4998, 0.0047, 0.0897], ["Ge", 0.7467, 0.2556, 0.091], ["Ge", 0.4954, 0.5028, 0.0916], ["Ge", 0.7478, 0.7573, 0.0921], ["Ge", 0.1339, 0.384, 0.0451], ["Ge", 0.3886, 0.1414, 0.0413], ["Ge", 0.1321, 0.8824, 0.0449], ["Ge", 0.3776, 0.6242, 0.0402], ["Ge", 0.6205, 0.3854, 0.0435], ["Ge", 0.8786, 0.1243, 0.0507], ["Ge", 0.631, 0.8863, 0.043], ["Ge", 0.8828, 0.6452, 0.0459], ["Ge", 0.0345, 0.2201, 0.0096], ["Ge", 0.2466, 0.0236, 0.0004], ["Ge", 0.9809, 0.7968, 0.9965], ["Ge", 0.2516, 0.4974, 0.9897], ["Ge", 0.4843, 0.2931, 0.9878], ["Ge", 0.768, 0.0082, 0.9974], ["Ge", 0.5319, 0.7361, 0.997], ["Ge", 0.7408, 0.533, 0.0041], ["O", 0.343, 0.5888, 0.8019], ["Be", 0.4174, 0.672, 0.7241], ["Be", 0.0172, 0.271, 0.9087], ["O", 0.4858, 0.0903, 0.8326], ["Be", 0.8869, 0.4282, 0.8062], ["Ti", 0.7231, 0.1889, 0.737], ["O", 0.3194, 0.5382, 0.5522], ["O", 0.8092, 0.7594, 0.8986], ["Ti", 0.9442, 0.1609, 0.6818], ["O", 0.019, 0.0109, 0.5126], ["O", 0.614, 0.9688, 0.8905], ["Be", 0.7017, 0.5894, 0.8058], ["O", 0.4532, 0.7815, 0.9493], ["O", 0.0351, 0.7654, 0.9437], ["Be", 0.4736, 0.6848, 0.9075], ["O", 0.5532, 0.3281, 0.6037], ["Be", 0.2574, 0.5303, 0.7592], ["Be", 0.1515, 0.8635, 0.8483], ["O", 0.381, 0.9338, 0.8805], ["O", 0.814, 0.9897, 0.5567], ["O", 0.3446, 0.371, 0.4826], ["Be", 0.2439, 0.2954, 0.886], ["O", 0.3636, 0.7496, 0.5919], ["Be", 0.3112, 0.1168, 0.7569], ["Be", 0.8569, 0.0007, 0.7985], ["Be", 0.7798, 0.4455, 0.6006], ["O", 0.1487, 0.9768, 0.8751], ["O", 0.7613, 0.7112, 0.5423], ["Be", 0.3875, 0.8917, 0.9293], ["Ti", 0.9444, 0.5737, 0.6562], ["Be", 0.4956, 0.775, 0.5841], ["O", 0.8402, 0.5178, 0.6966], ["Be", 0.1909, 0.5963, 0.6807], ["Be", 0.6831, 0.0561, 0.6507], ["O", 0.9281, 0.1014, 0.6246], ["Be", 0.1034, 0.6091, 0.5267], ["O", 0.0284, 0.7947, 0.8422], ["O", 0.5035, 0.5305, 0.6536], ["O", 0.5231, 0.8457, 0.8249], ["O", 0.0901, 0.6936, 0.6868], ["Be", 0.572, 0.7533, 0.7907], ["Be", 0.0807, 0.0901, 0.7705], ["Be", 0.4384, 0.4051, 0.9169], ["Be", 0.0753, 0.8129, 0.6613], ["Be", 0.3726, 0.1615, 0.8372], ["Be", 0.5019, 0.0793, 0.7087], ["O", 0.0831, 0.8489, 0.7551], ["O", 0.0693, 0.2482, 0.6505], ["O", 0.9663, 0.2579, 0.961], ["O", 0.9615, 0.8757, 0.6779], ["Be", 0.848, 0.4844, 0.9055], ["O", 0.6096, 0.7299, 0.6168], ["Be", 0.5878, 0.3635, 0.7651], ["O", 0.9837, 0.1641, 0.8781], ["O", 0.3138, 0.5705, 0.7135], ["Be", 0.7195, 0.243, 0.8301], ["Be", 0.8287, 0.7686, 0.7707], ["Be", 0.3614, 0.8287, 0.6939], ["O", 0.7135, 0.7302, 0.7978], ["O", 0.6197, 0.2642, 0.7985], ["O", 0.3286, 0.3611, 0.6595], ["O", 0.6602, 0.5235, 0.5882], ["Be", 0.3675, 0.5068, 0.6662], ["O", 0.7565, 0.1791, 0.5133], ["O", 0.8266, 0.4581, 0.9659], ["O", 0.5505, 0.0362, 0.6645], ["Be", 0.378, 0.8239, 0.8465], ["Be", 0.7307, 0.0923, 0.5511], ["O", 0.4664, 0.4211, 0.7669], ["Be", 0.484, 0.5499, 0.7881], ["Be", 0.2174, 0.8956, 0.7657], ["O", 0.0533, 0.2264, 0.7811], ["Be", 0.1057, 0.1101, 0.5278], ["Ti", 0.3244, 0.5541, 0.8618], ["Be", 0.6892, 0.0833, 0.9043], ["Be", 0.3561, 0.345, 0.7742], ["O", 0.6564, 0.6459, 0.9726], ["O", 0.9137, 0.4894, 0.6071], ["O", 0.5216, 0.6857, 0.545], ["O", 0.729, 0.5392, 0.8936], ["O", 0.7537, 0.9239, 0.6347], ["O", 0.1277, 0.1219, 0.5764], ["Be", 0.859, 0.8391, 0.6503], ["Be", 0.599, 0.5574, 0.8754], ["Be", 0.9206, 0.9246, 0.5361], ["O", 0.0119, 0.0633, 0.7224], ["Be", 0.8681, 0.3401, 0.9497], ["O", 0.8719, 0.8999, 0.9803], ["Be", 0.7098, 0.6632, 0.9153], ["Be", 0.0452, 0.0571, 0.8585], ["Be", 0.11, 0.4916, 0.9022], ["O", 0.9617, 0.2819, 0.564], ["Be", 0.5281, 0.1591, 0.7924], ["Be", 0.0581, 0.7108, 0.7409], ["O", 0.0779, 0.4843, 0.6799], ["O", 0.8666, 0.3492, 0.4849], ["O", 0.8771, 0.8689, 0.4844], ["Be", 0.2164, 0.5534, 0.589], ["O", 0.346, 0.9244, 0.6574], ["Be", 0.2825, 0.8561, 0.606], ["O", 0.5138, 0.6646, 0.7596], ["O", 0.5795, 0.1063, 0.747], ["O", 0.6007, 0.7092, 0.8897], ["O", 0.3495, 0.853, 0.4837], ["O", 0.7269, 0.3767, 0.6434], ["O", 0.8819, 0.3494, 0.9005], ["O", 0.2553, 0.8259, 0.8164], ["Be", 0.8448, 0.2871, 0.5377], ["O", 0.2859, 0.1654, 0.8758], ["O", 0.1252, 0.3495, 0.9004], ["O", 0.8711, 0.7126, 0.6284], ["O", 0.8229, 0.1266, 0.779], ["Be", 0.3928, 0.649, 0.5583], ["O", 0.669, 0.3441, 0.7247], ["O", 0.0195, 0.4972, 0.5219], ["O", 0.9677, 0.8156, 0.5622], ["Be", 0.9221, 0.2172, 0.793], ["O", 0.8768, 0.8942, 0.7645], ["O", 0.7182, 0.0898, 0.9542], ["Be", 0.3677, 0.4166, 0.537], ["O", 0.3394, 0.3079, 0.5668], ["O", 0.23, 0.3973, 0.7699], ["Ti", 0.9638, 0.7224, 0.8932], ["O", 0.1487, 0.8407, 0.6204], ["O", 0.3701, 0.2128, 0.7872], ["O", 0.5845, 0.5443, 0.8249], ["O", 0.7376, 0.1747, 0.872], ["Be", 0.8242, 0.0315, 0.6049], ["O", 0.8478, 0.3047, 0.8214], ["O", 0.3114, 0.966, 0.5724], ["Be", 0.0091, 0.4128, 0.5688], ["O", 0.1696, 0.173, 0.4918], ["Ti", 0.6846, 0.8472, 0.8602], ["O", 0.3431, 0.3907, 0.8775], ["O", 0.7028, 0.1305, 0.6022], ["Be", 0.6894, 0.2722, 0.6071], ["Be", 0.8676, 0.7358, 0.5764], ["Be", 0.6163, 0.413, 0.559], ["Be", 0.1039, 0.3515, 0.7818], ["Be", 0.6483, 0.8593, 0.614], ["O", 0.1638, 0.5544, 0.8567], ["Be", 0.6389, 0.6512, 0.5693], ["Ti", 0.1614, 0.3823, 0.6462], ["O", 0.138, 0.1255, 0.9841], ["O", 0.0036, 0.0146, 0.8107], ["O", 0.7877, 0.9388, 0.8363], ["Be", 0.2455, 0.0746, 0.5891], ["O", 0.1341, 0.4241, 0.5913], ["O", 0.8735, 0.2848, 0.7098], ["Be", 0.2674, 0.0307, 0.8921], ["O", 0.3659, 0.3972, 0.9717], ["O", 0.1933, 0.5474, 0.9412], ["O", 0.7648, 0.1064, 0.6878], ["O", 0.7431, 0.3468, 0.564], ["O", 0.4767, 0.5384, 0.9055], ["O", 0.2117, 0.0352, 0.7687], ["Be", 0.9777, 0.9239, 0.7254], ["O", 0.5025, 0.0177, 0.5172], ["Be", 0.5259, 0.6651, 0.6514], ["O", 0.3224, 0.1327, 0.6273], ["Be", 0.4392, 0.9702, 0.5572], ["Be", 0.085, 0.7745, 0.5831], ["O", 0.1518, 0.6313, 0.7716], ["O", 0.0182, 0.4521, 0.7981], ["O", 0.5183, 0.4331, 0.523], ["O", 0.122, 0.6486, 0.5734], ["O", 0.9192, 0.6812, 0.7503], ["Be", 0.7762, 0.3828, 0.6924], ["O", 0.4578, 0.7422, 0.6828], ["O", 0.3076, 0.8019, 0.7394], ["O", 0.3016, 0.9813, 0.9492], ["O", 0.5252, 0.2999, 0.9336], ["Be", 0.0214, 0.1885, 0.5988], ["Be", 0.0006, 0.8773, 0.7968], ["O", 0.2575, 0.557, 0.6383], ["Be", 0.8637, 0.234, 0.872], ["O", 0.5294, 0.9158, 0.5938], ["Ti", 0.3999, 0.2748, 0.6158], ["Be", 0.266, 0.7155, 0.7837], ["Be", 0.8581, 0.5638, 0.7448], ["O", 0.3663, 0.7084, 0.8759], ["O", 0.9684, 0.5618, 0.8977], ["O", 0.1474, 0.6704, 0.4862], ["Be", 0.5996, 0.4531, 0.6311], ["O", 0.3691, 0.1016, 0.7119], ["Be", 0.5025, 0.9767, 0.8575], ["Be", 0.4719, 0.9559, 0.638], ["O", 0.7962, 0.5113, 0.7851], ["Be", 0.3228, 0.0576, 0.6688], ["Be", 0.1, 0.5545, 0.8107]]}, "structure_after_r2scan": {"lattice_angstrom": [[11.361, 0.0, 0.0], [0.0, 11.361, 0.0], [0.0, 0.0, 30.606]], "sites_fractional": [["Ge", 0.9867, 0.9709, 0.4581], ["Ge", 0.255, 0.2546, 0.4577], ["Ge", 0.9759, 0.4609, 0.4676], ["Ge", 0.2536, 0.7496, 0.4574], ["Ge", 0.4584, 0.9614, 0.4672], ["Ge", 0.7695, 0.241, 0.4599], ["Ge", 0.4798, 0.4515, 0.4662], ["Ge", 0.7692, 0.7553, 0.4818], ["Ge", 0.1197, 0.3721, 0.4164], ["Ge", 0.3759, 0.115, 0.4179], ["Ge", 0.1269, 0.8664, 0.4124], ["Ge", 0.3829, 0.6119, 0.4209], ["Ge", 0.6234, 0.3572, 0.4184], ["Ge", 0.8794, 0.112, 0.4133], ["Ge", 0.6209, 0.8605, 0.428], ["Ge", 0.87, 0.6171, 0.4268], ["Ge", 0.9991, 0.2473, 0.3696], ["Ge", 0.2476, 0.0006, 0.3697], ["Ge", 0.9913, 0.7407, 0.3724], ["Ge", 0.2488, 0.4997, 0.372], ["Ge", 0.4966, 0.241, 0.3705], ["Ge", 0.7401, 0.9889, 0.3733], ["Ge", 0.5026, 0.7439, 0.374], ["Ge", 0.7468, 0.4987, 0.3744], ["Ge", 0.125, 0.125, 0.3248], ["Ge", 0.375, 0.375, 0.3248], ["Ge", 0.125, 0.625, 0.3248], ["Ge", 0.375, 0.875, 0.3248], ["Ge", 0.625, 0.125, 0.3248], ["Ge", 0.875, 0.375, 0.3248], ["Ge", 0.625, 0.625, 0.3248], ["Ge", 0.875, 0.875, 0.3248], ["Ge", 0.0, 0.0, 0.2784], ["Ge", 0.25, 0.25, 0.2784], ["Ge", 0.0, 0.5, 0.2784], ["Ge", 0.25, 0.75, 0.2784], ["Ge", 0.5, 0.0, 0.2784], ["Ge", 0.75, 0.25, 0.2784], ["Ge", 0.5, 0.5, 0.2784], ["Ge", 0.75, 0.75, 0.2784], ["Ge", 0.125, 0.375, 0.232], ["Ge", 0.375, 0.125, 0.232], ["Ge", 0.125, 0.875, 0.232], ["Ge", 0.375, 0.625, 0.232], ["Ge", 0.625, 0.375, 0.232], ["Ge", 0.875, 0.125, 0.232], ["Ge", 0.625, 0.875, 0.232], ["Ge", 0.875, 0.625, 0.232], ["Ge", 0.0, 0.25, 0.1856], ["Ge", 0.25, 0.0, 0.1856], ["Ge", 0.0, 0.75, 0.1856], ["Ge", 0.25, 0.5, 0.1856], ["Ge", 0.5, 0.25, 0.1856], ["Ge", 0.75, 0.0, 0.1856], ["Ge", 0.5, 0.75, 0.1856], ["Ge", 0.75, 0.5, 0.1856], ["Ge", 0.125, 0.125, 0.1392], ["Ge", 0.375, 0.375, 0.1392], ["Ge", 0.125, 0.625, 0.1392], ["Ge", 0.375, 0.875, 0.1392], ["Ge", 0.625, 0.125, 0.1392], ["Ge", 0.875, 0.375, 0.1392], ["Ge", 0.625, 0.625, 0.1392], ["Ge", 0.875, 0.875, 0.1392], ["Ge", 0.0019, 0.9971, 0.0944], ["Ge", 0.2541, 0.2543, 0.0916], ["Ge", 0.9993, 0.5045, 0.0913], ["Ge", 0.2531, 0.7486, 0.0902], ["Ge", 0.4995, 0.005, 0.0904], ["Ge", 0.7465, 0.2555, 0.0917], ["Ge", 0.4945, 0.5023, 0.0918], ["Ge", 0.748, 0.7574, 0.0924], ["Ge", 0.1319, 0.3849, 0.0454], ["Ge", 0.3875, 0.1417, 0.0419], ["Ge", 0.1312, 0.8818, 0.0454], ["Ge", 0.3764, 0.6242, 0.0404], ["Ge", 0.6208, 0.3854, 0.0436], ["Ge", 0.8774, 0.1252, 0.0509], ["Ge", 0.6307, 0.8872, 0.0433], ["Ge", 0.8826, 0.6447, 0.046], ["Ge", 0.0327, 0.2216, 0.0104], ["Ge", 0.2445, 0.0254, 0.0022], ["Ge", 0.9805, 0.7965, 0.9974], ["Ge", 0.2522, 0.4963, 0.9907], ["Ge", 0.4839, 0.2945, 0.989], ["Ge", 0.7693, 0.007, 0.9983], ["Ge", 0.5312, 0.7362, 0.9983], ["Ge", 0.7396, 0.5345, 0.005], ["O", 0.3402, 0.5897, 0.8031], ["Be", 0.4116, 0.6785, 0.7251], ["Be", 0.0154, 0.2723, 0.9092], ["O", 0.4841, 0.0915, 0.8335], ["Be", 0.8843, 0.4296, 0.8071], ["Ti", 0.7226, 0.1909, 0.7377], ["O", 0.3171, 0.5414, 0.5522], ["O", 0.8081, 0.7608, 0.8996], ["Ti", 0.9408, 0.1613, 0.6819], ["O", 0.0176, 0.0143, 0.5123], ["O", 0.6122, 0.9697, 0.8915], ["Be", 0.6991, 0.5919, 0.8066], ["O", 0.4516, 0.7819, 0.9507], ["O", 0.0341, 0.7634, 0.9445], ["Be", 0.4721, 0.6865, 0.9089], ["O", 0.5499, 0.3317, 0.6037], ["Be", 0.2547, 0.5319, 0.7596], ["Be", 0.1496, 0.8646, 0.8494], ["O", 0.379, 0.9348, 0.882], ["O", 0.811, 0.992, 0.5565], ["O", 0.343, 0.375, 0.4821], ["Be", 0.2427, 0.2959, 0.8867], ["O", 0.3597, 0.753, 0.5918], ["Be", 0.3096, 0.1208, 0.7572], ["Be", 0.856, 0.0017, 0.7992], ["Be", 0.7772, 0.448, 0.601], ["O", 0.1458, 0.9774, 0.8765], ["O", 0.7592, 0.7128, 0.5409], ["Be", 0.3851, 0.8924, 0.9309], ["Ti", 0.9421, 0.5756, 0.6566], ["Be", 0.4919, 0.777, 0.5847], ["O", 0.8372, 0.5199, 0.6971], ["Be", 0.1886, 0.5992, 0.681], ["Be", 0.6807, 0.0585, 0.6513], ["O", 0.925, 0.103, 0.6246], ["Be", 0.1016, 0.6114, 0.5265], ["O", 0.027, 0.7957, 0.8426], ["O", 0.5006, 0.5337, 0.6541], ["O", 0.5205, 0.848, 0.8261], ["O", 0.0865, 0.695, 0.6872], ["Be", 0.5684, 0.7558, 0.7918], ["Be", 0.0796, 0.0918, 0.7709], ["Be", 0.4393, 0.4044, 0.9171], ["Be", 0.0719, 0.8142, 0.6616], ["Be", 0.3708, 0.1628, 0.838], ["Be", 0.5003, 0.0842, 0.7091], ["O", 0.0813, 0.8504, 0.7553], ["O", 0.0656, 0.2507, 0.6506], ["O", 0.9645, 0.2593, 0.9616], ["O", 0.9582, 0.8773, 0.6782], ["Be", 0.8459, 0.4864, 0.9059], ["O", 0.6065, 0.7327, 0.6173], ["Be", 0.585, 0.3651, 0.7657], ["O", 0.9812, 0.1653, 0.8786], ["O", 0.3097, 0.5741, 0.714], ["Be", 0.7161, 0.2461, 0.8313], ["Be", 0.8262, 0.7702, 0.7715], ["Be", 0.3589, 0.8337, 0.6941], ["O", 0.7108, 0.7327, 0.7987], ["O", 0.6165, 0.2673, 0.7997], ["O", 0.3253, 0.365, 0.6592], ["O", 0.6578, 0.5268, 0.5883], ["Be", 0.3643, 0.5102, 0.6665], ["O", 0.7553, 0.1826, 0.5132], ["O", 0.8249, 0.4611, 0.9661], ["O", 0.5481, 0.0404, 0.6649], ["Be", 0.3755, 0.8252, 0.8478], ["Be", 0.728, 0.0952, 0.5506], ["O", 0.4642, 0.4238, 0.7671], ["Be", 0.4807, 0.5531, 0.7884], ["Be", 0.2156, 0.8983, 0.7654], ["O", 0.0516, 0.2277, 0.782], ["Be", 0.1053, 0.1112, 0.5282], ["Ti", 0.3243, 0.5548, 0.8631], ["Be", 0.6877, 0.0838, 0.9052], ["Be", 0.3538, 0.3475, 0.7748], ["O", 0.6556, 0.648, 0.9736], ["O", 0.9107, 0.491, 0.6076], ["O", 0.5187, 0.6894, 0.5453], ["O", 0.7275, 0.5415, 0.8936], ["O", 0.7506, 0.9266, 0.6348], ["O", 0.1246, 0.1241, 0.5771], ["Be", 0.856, 0.8411, 0.6501], ["Be", 0.5969, 0.5597, 0.8759], ["Be", 0.9184, 0.928, 0.5356], ["O", 0.009, 0.0647, 0.7229], ["Be", 0.867, 0.3425, 0.9503], ["O", 0.8717, 0.8981, 0.981], ["Be", 0.7089, 0.6651, 0.9155], ["Be", 0.0435, 0.0582, 0.8592], ["Be", 0.1097, 0.4924, 0.9031], ["O", 0.9591, 0.2842, 0.564], ["Be", 0.5264, 0.1608, 0.7932], ["Be", 0.0555, 0.712, 0.7413], ["O", 0.0742, 0.486, 0.6798], ["O", 0.8659, 0.3524, 0.4845], ["O", 0.8748, 0.8743, 0.4837], ["Be", 0.2141, 0.5564, 0.5892], ["O", 0.3427, 0.9299, 0.6581], ["Be", 0.278, 0.8589, 0.6056], ["O", 0.5082, 0.6694, 0.7606], ["O", 0.578, 0.1087, 0.7477], ["O", 0.599, 0.7114, 0.8907], ["O", 0.3473, 0.8569, 0.4835], ["O", 0.7235, 0.3793, 0.6438], ["O", 0.8798, 0.3511, 0.9011], ["O", 0.2534, 0.8272, 0.8177], ["Be", 0.8423, 0.2906, 0.5376], ["O", 0.2838, 0.1658, 0.8766], ["O", 0.1241, 0.3502, 0.9012], ["O", 0.8692, 0.7155, 0.6278], ["O", 0.822, 0.1272, 0.7796], ["Be", 0.3894, 0.653, 0.5581], ["O", 0.6677, 0.3452, 0.7257], ["O", 0.019, 0.4987, 0.5216], ["O", 0.9651, 0.818, 0.5613], ["Be", 0.9209, 0.2174, 0.7944], ["O", 0.8752, 0.8952, 0.7654], ["O", 0.72, 0.0886, 0.9548], ["Be", 0.3662, 0.4205, 0.5365], ["O", 0.3367, 0.3117, 0.5662], ["O", 0.2273, 0.399, 0.7703], ["Ti", 0.9626, 0.7233, 0.8938], ["O", 0.1446, 0.8426, 0.6205], ["O", 0.3683, 0.2153, 0.7884], ["O", 0.5812, 0.5483, 0.8254], ["O", 0.7348, 0.1763, 0.8729], ["Be", 0.8211, 0.0341, 0.6046], ["O", 0.8452, 0.3056, 0.8219], ["O", 0.3086, 0.9699, 0.5727], ["Be", 0.0077, 0.4146, 0.5682], ["O", 0.1759, 0.1717, 0.4934], ["Ti", 0.6833, 0.8487, 0.8608], ["O", 0.3427, 0.3906, 0.8782], ["O", 0.7002, 0.1338, 0.6022], ["Be", 0.6857, 0.2748, 0.6069], ["Be", 0.8651, 0.7377, 0.5755], ["Be", 0.6146, 0.417, 0.5585], ["Be", 0.1016, 0.3531, 0.7827], ["Be", 0.6447, 0.8623, 0.6143], ["O", 0.1633, 0.5555, 0.8576], ["Be", 0.6364, 0.6539, 0.5689], ["Ti", 0.1578, 0.384, 0.6459], ["O", 0.1362, 0.127, 0.9853], ["O", 0.0032, 0.0157, 0.8113], ["O", 0.7866, 0.9407, 0.8373], ["Be", 0.2433, 0.0785, 0.5895], ["O", 0.1322, 0.4266, 0.591], ["O", 0.8715, 0.2865, 0.7097], ["Be", 0.2651, 0.0313, 0.8933], ["O", 0.3643, 0.3951, 0.9727], ["O", 0.193, 0.5469, 0.9423], ["O", 0.7628, 0.1073, 0.6884], ["O", 0.7406, 0.35, 0.5641], ["O", 0.4759, 0.539, 0.9064], ["O", 0.2109, 0.0374, 0.7688], ["Be", 0.9749, 0.9255, 0.7257], ["O", 0.5013, 0.019, 0.5175], ["Be", 0.5239, 0.6682, 0.6524], ["O", 0.3195, 0.1368, 0.6275], ["Be", 0.4362, 0.9718, 0.5571], ["Be", 0.0812, 0.7768, 0.5829], ["O", 0.149, 0.6329, 0.7728], ["O", 0.0159, 0.4535, 0.7994], ["O", 0.517, 0.4362, 0.5226], ["O", 0.1187, 0.6507, 0.5734], ["O", 0.9168, 0.6824, 0.7513], ["Be", 0.7734, 0.3849, 0.6926], ["O", 0.4544, 0.7458, 0.6833], ["O", 0.3053, 0.8047, 0.7398], ["O", 0.2991, 0.9822, 0.9508], ["O", 0.5255, 0.3004, 0.9346], ["Be", 0.0175, 0.19, 0.599], ["Be", 0.9999, 0.878, 0.7972], ["O", 0.2544, 0.5612, 0.6386], ["Be", 0.8609, 0.2351, 0.8729], ["O", 0.5256, 0.9182, 0.5944], ["Ti", 0.3968, 0.2788, 0.6154], ["Be", 0.2619, 0.7172, 0.7852], ["Be", 0.8557, 0.5652, 0.7455], ["O", 0.3651, 0.7094, 0.8772], ["O", 0.9671, 0.5627, 0.8982], ["O", 0.1455, 0.6752, 0.4864], ["Be", 0.5959, 0.4563, 0.6312], ["O", 0.3677, 0.1083, 0.7122], ["Be", 0.5005, 0.9777, 0.8585], ["Be", 0.4676, 0.9616, 0.6382], ["O", 0.7938, 0.5135, 0.7861], ["Be", 0.3196, 0.0629, 0.6695], ["Be", 0.0983, 0.5557, 0.8119]]}, "definitions": "The barrier for holes is the channel's valence edge less the insulator's, and that for electrons is the insulator's conduction edge less the channel's. By our own rule, the glass's valence edge passes over one filled level for every 20 anions, which in oxides usually puts it 0.2 to 0.7 eV under the highest, and with nitrogen can put it further. Its conduction edge passes over up to as many empty levels that are spread over fewer than ten atoms.", "run_times": ["r²SCAN and HSE06 on the channel's crystal in our DFT code (8 atoms): 44 s on 16 vCPUs (Intel Xeon).", "melt, quench and vibrations of the glass with PET-MAD, 6 runs (143 atoms): 4,485 to 5,767 s each on 4 vCPUs (AMD EPYC).", "r²SCAN relaxation of the glass in our DFT code, 6 runs (143 atoms): 129 to 551 s each on 16 vCPUs (AMD EPYC, Intel Xeon).", "levels of the glass in our DFT code, once with HSE06 and twice with dielectric-dependent PBE0, 6 runs (143 atoms): 207 to 788 s each on 16 vCPUs (AMD EPYC, Intel Xeon).", "melt and quench of the insulator on the channel with PET-MAD, 10 runs (278 atoms): 787 to 2,711 s each on 16 vCPUs (AMD EPYC, Intel Xeon).", "r²SCAN relaxation of the stack in our DFT code, 10 runs (278 atoms): 157 to 443 s each on 16 vCPUs (AMD EPYC, Intel Xeon)."]}